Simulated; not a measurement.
{"formula": "Tl2Mn2SbSe6", "space_group": "C2/m", "property": "magnetic ground state among collinear orders", "method": {"name": "r²SCAN+rVV10", "program": "dft", "known_error": "On metals of V to Ni other than oxides and halides in our tests, it told rightly whether a magnet has a net moment or is an antiferromagnet in 82 of 96, made strong magnets' net moments 14% too large on average, and gave moments to 13 of 22 that have no magnetic order. Its competing phases and elements may have used any of our builds. Put on one zero, their energies agreed within 0.13 meV per atom in nine of ten, but about one magnetic run in fifty ended in another state."}, "notes": ["The moments are spins alone, and a site's is that within a sphere whose radius is about 0.4 of its atom's shortest bond.", "A label such as Se1 counts that element's sites, in the structure's order.", "The values with spin–orbit coupling rest on a further run, with no atom moved and the spins started along c. All the others leave it out.", "The polarisation is averaged over about 0.1 eV.", "Moments that are too large can reverse the polarisation's sign, as they do in iron.", "In our tests, without rVV10, r²SCAN made most magnetic metals' net moments too large, a few by over half. A weak moment can be several times too large, and even a large one may not be real.", "Without a U, r²SCAN+rVV10 can turn an insulating sulfide or selenide with moments into a metal, as r²SCAN did GaV₄S₈ in our tests, though most such metals had no gap in HSE06 either."], "caution": "Some of these results are doubtful; see the notes after them.", "values": {"magnetic_order": "ferromagnetic", "kind_of_order_is_decided_in_this_method": true, "net_moment_μB_per_formula_unit": 7.01, "magnetisation_T": 0.29, "site_moments_μB": {"Mn": 3.83, "Se1": -0.15, "Se2": -0.13}, "spin_polarisation_at_fermi_level_percent": 91, "with_spin_orbit": {"sizes_of_spin_moments_μB": {"Mn": 3.83, "Se": 0.14}, "net_spin_moment_μB_per_formula_unit": 7.01}, "without_it_on_the_same_k_points": {"sizes_of_spin_moments_μB": {"Mn": 3.83, "Se": 0.14}, "net_spin_moment_μB_per_formula_unit": 7.0}, "list_of_orders": [{"order": "parallel spins", "energy_meV_per_magnetic_atom": 0}, {"order": "spins opposed in none of the Mn–Mn pairs at 3.79 Å, none at 3.88 Å and half at 7.71 Å", "energy_meV_per_magnetic_atom": 41}, {"order": "spins opposed in none of the Mn–Mn pairs at 3.79 Å, none at 3.88 Å and all at 7.71 Å", "energy_meV_per_magnetic_atom": 76}, {"order": "spins opposed in half of the Mn–Mn pairs at 3.79 Å, none at 3.88 Å and all at 7.71 Å", "energy_meV_per_magnetic_atom": 108}, {"order": "spins opposed in all of the Mn–Mn pairs at 3.79 Å, none at 3.88 Å and none at 7.71 Å", "energy_meV_per_magnetic_atom": 115}]}, "structure": {"cell": {"a": 6.612, "b": 11.472, "c": 7.71, "beta": 105.21}, "sites": [["Tl", "4g", 0, 0.1557, 0], ["Mn", "4h", 0, 0.3309, 0.5], ["Sb", "2c", 0, 0, 0.5], ["Se", "4i", 0.3026, 0, 0.3045], ["Se", "8j", 0.2401, 0.1771, 0.6979]], "relaxed_in": "r²SCAN+rVV10", "starting_structure": "a calculated one from the Alexandria database"}, "ground_state": {"method": "r²SCAN+rVV10", "program": "dft", "energy_above_hull_meV_per_atom": 30}, "notes_on_the_results": {"notes": ["By their coarse meshes of k-points, the list's energies can be several meV off.", "This is the lowest state found from 13 collinear starts. The list's distances and energies, per Mn, are from rougher runs with fewer k-points, on the structure relaxed from parallel spins. With the two compared states relaxed and with the full k-points, the best other state of short period (spins opposed in none of the pairs at 3.79 Å, none at 3.88 Å and all at 7.71 Å) lies 70 meV per Mn higher. An order that turns over less often, as with two layers up and two down, or unevenly, as with one spin in four, lies closer to parallel spins, at +41 meV per Mn in the rougher runs, but isn't counted as the best other state. The list leaves out further states, from +124 up.", "The minority spin has a gap of 1.31 eV, with the Fermi level within 0.05 eV of its lower edge."]}}